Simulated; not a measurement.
{"formula": "BiGaTeO6", "space_group": "P312", "property": "Raman spectrum", "method": {"name": "harmonic modes at Γ, from force constants, Born charges and Raman tensors by perturbation theory in r²SCAN, with Placzek's formula for a powder's areas at 532 nm and 300 K, off resonance", "program": "The DFT code, with our own scripts for the modes, their symmetries and their areas", "known_error": "In our tests on 40 insulators, half of 110 measured Raman lines were met within 1.4%, and nine in ten within 7%; the line of largest area was the one that is measured strongest in 8 of 10 crystals (whose spectra we took from memory), and no efficiency was set against a measured one."}, "notes": ["Strongest means of largest area. Widths aren't calculated, and a narrow line may stand taller.", "Only a few kinds of bond are examined in naming a mode's motion, so it may also stretch others.", "The vibrations are calculated without spin–orbit coupling, which can shift them with such heavy atoms.", "The remaining notes are on the crystal's structure and ground state.", "With spin–orbit coupling a gap in r²SCAN is usually too narrow, so it needn't be nearer the real one than the gap without."], "caution": "Some of these results are doubtful; see the notes after them.", "values": {"lines_allowed_by_symmetry": 11, "strongest_line_cm-1": 705, "strongest_line_percent_of_area": 59, "strongest_line_efficiency_1e-9_per_cm_per_sr": 490, "total_efficiency_1e-9_per_cm_per_sr": 830, "lines": [{"frequency_cm-1": 102, "symmetry": "E", "area_percent_of_strongest": 2, "kinetic_energy_and_motion": "Bi 58%, Te 16%, O 16%"}, {"frequency_cm-1": 229, "symmetry": "E", "area_percent_of_strongest": 13, "kinetic_energy_and_motion": "O 90%"}, {"frequency_cm-1": 291, "symmetry": "E", "area_percent_of_strongest": 2, "kinetic_energy_and_motion": "O 73%, Ga 27%"}, {"frequency_cm-1": 311, "symmetry": "E", "area_percent_of_strongest": 18, "kinetic_energy_and_motion": "Ga 39%, O 37%, Te 24%"}, {"frequency_cm-1": 346, "symmetry": "A1", "area_percent_of_strongest": 2, "kinetic_energy_and_motion": "O 100%"}, {"frequency_cm-1": 384, "symmetry": "E", "area_percent_of_strongest": 10, "kinetic_energy_and_motion": "O 80%, Te 20%"}, {"frequency_cm-1": 499, "symmetry": "E", "area_percent_of_strongest": "<1", "kinetic_energy_and_motion": "O 90%; stretches Ga–O and Te–O"}, {"frequency_cm-1": 541, "symmetry": "E", "area_percent_of_strongest": "<1", "kinetic_energy_and_motion": "O 100%; stretches Te–O"}, {"frequency_cm-1": 601, "symmetry": "A1", "area_percent_of_strongest": 6, "kinetic_energy_and_motion": "O 100%; stretches Ga–O"}, {"frequency_cm-1": 675, "symmetry": "E", "area_percent_of_strongest": 15, "kinetic_energy_and_motion": "O 95%; stretches Te–O"}, {"frequency_cm-1": 705, "symmetry": "A1", "area_percent_of_strongest": 100, "kinetic_energy_and_motion": "O 100%; stretches Te–O"}], "optical_modes_by_where_symmetry_allows_them": {"Raman": "3A1", "infrared": "5A2", "Raman and infrared": "8E"}, "mean_electronic_permittivity": 4.66}, "structure": {"cell": {"a": 5.163, "c": 5.01}, "sites": [["Bi", "1a", 0, 0, 0], ["Ga", "1d", "1/3", "2/3", 0.5], ["Te", "1f", "2/3", "1/3", 0.5], ["O", "6l", 0.3741, 0.0073, 0.2854]], "relaxed_in": "r²SCAN", "starting_structure": "a calculated one from the Open Quantum Materials Database"}, "ground_state": {"method": "r²SCAN", "program": "dft", "energy_above_hull_meV_per_atom": 0, "magnetic_order": "none"}, "notes_on_the_results": {"notes": ["In the vibration at 705 cm⁻¹, with the largest move of an atom taken as 0.1 Å, the first-order changes of length include +0.10 Å for Te–O (1.93 Å long) and −0.08 Å for Bi–O (2.39 Å long).", "With a least direct gap of only 3.00 eV in r²SCAN, the Raman strengths are rough, and in our test a gap of 1.2 eV gave ZnO the wrong strongest line. They grow fast as a gap narrows, so any error in the gap shows in them, and a laser of 2.33 eV that is near the real gap, or above it, gives other strengths, by resonance.", "Polar modes are given at their transverse frequencies, with only the Raman area that is scattered within about 15 cm⁻¹ of those. Their longitudinal and oblique waves scatter at other frequencies, up to 724 cm⁻¹, and are left out of the lines, the total and the shares.", "A separate calculation of its harmonic spectrum, by frozen waves, found no imaginary mode at its own wavevectors.", "The remaining notes are on the crystal's structure and ground state.", "Without spin–orbit coupling, a wide gap in r²SCAN of an oxide of Bi is typically within about 10% of the measured edge of absorption."]}, "run_times": {"this_property": ["r²SCAN DFPT Γ-point phonons, permittivity and Born charges with their ground state (9 atoms, 96 k-points, further k-points of its own for the field's response): 17 s on 16 vCPUs (AMD EPYC).", "r²SCAN DFPT Raman tensors and χ⁽²⁾ with their ground state (9 atoms, 3×3×3 k-mesh, 7×7×7 k-mesh for the density and further k-points of its own for the field's response): 39 s on 16 vCPUs (AMD EPYC).", "Together these used 15 vCPU-minutes."]}}